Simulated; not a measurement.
{"material": "P6₃/mmc Ti₂AlC(0001) on P6/mmm YCu₅(10-10)", "family": "joints between two conductors", "design": {"substrate": "YCu5", "film": "Ti2AlC", "fit": 1}, "method": "One abrupt interface between two stoichiometric slabs in vacuum, at 0 K, with the film strained to the substrate. Indices are on the axes of each space group's standard setting. Each crystal was relaxed beforehand in r²SCAN+rVV10 in VASP. The learned potential PET-MAD ranked its faces and endings, and with D3 chose the arrangement, and but for magnetic metals and some other magnets set the film's thinning and inner displacements and each slab's far face, which DFT holds as they are. r²SCAN+rVV10 in our DFT code (PAW, 480 eV, dipole correction) relaxed up to 6 Å on each side of the interface, and the same atoms of each slab alone, for up to three pairs of endings. The values are those of the pair with the highest work of separation less the cost of its two cuts, which is the potential's less what the bare slabs gain in DFT.", "check_against_measurements": {"summary": "The works were compared with published values for 30 pairs. The 6 pairs of solid elements, whose values rest on estimated surface energies, were 0.27 J/m² off (root mean square), but the 24 of a metal on a carbide, nitride or boride, mostly measured as liquid drops and then raised by 28% (the median by which the solid metals' calculated surface energies exceed their liquids' measured surface tensions), were 1.3 J/m² too high on average, and their differences hardly beat predicting none (1.15 against 1.26 J/m²). The work functions of 41 faces, nearly all of elements, were 0.31 eV off, and 0.11 eV too low on average. Works between other compounds, and the distance, are unchecked. About a fifth of the library was added after this comparison: most of its magnets, ordered alloys and semimetals, every crystal of over 24 atoms, and those with Pr, Nd or a noble gas.", "properties": {"work of separation": {"bar": "missed, with an error in a change of 1.18 J/m², against a bar of 0.45 and 1.44 for predicting no change", "least_change_taken_as_resolved": "1.45 J/m²"}, "contact potential": {"bar": "missed, with an error in a change of 0.41 eV, against a bar of 0.30 and 0.82 for predicting no change", "least_change_taken_as_resolved": "0.45 eV"}}}, "warnings": ["Nothing tests how far the two crystals would react in time, or whether this interface could be grown. Other faces, endings or oxygen contents can give very different values."], "substrate": {"formula": "YCu5", "space_group": "P6/mmm", "lattice_lengths_A": [4.995, 4.995, 4.01], "face": "(10-10)", "cells_in_the_ending": 1, "outer_planes_before_relaxing": "Cu, Cu₂ at 0.7 Å, Cu at 1.4 Å, YCu at 2.9 Å", "on_the_relaxed_bare_face": "each element's outermost atom lies at a depth of 0.0 Å for Cu and 2.7 Å for Y", "bare_work_function_eV": 4.35}, "film": {"formula": "Ti2AlC", "space_group": "P6_3/mmc", "lattice_lengths_A": [3.052, 3.052, 13.682], "face": "(0001)", "cells_in_the_ending": 1, "outer_planes_before_relaxing": "Ti, C at 1.1 Å, Ti at 2.3 Å", "on_the_relaxed_bare_face": "each element's outermost atom lies at a depth of 0.0 Å for Ti, 1.1 Å for C and 4.6 Å for Al", "note": "The lattice lengths are the unstrained crystal's, and the bare levels the strained film's.", "bare_work_function_eV": 4.82}, "fit": "10 cells of Ti₂AlC(0001) on 4 of YCu₅(10-10), with [5-4-10] along [0001], in 80.1 Å² and 152 atoms; the film is strained by +2.6% and −3.2% in the plane and +0.3% along its normal", "values": {"work_of_separation_J_per_m2": 3.62, "shortest_distance_across_A": 2.32, "contact_potential_eV": 0.46}, "standard_errors": {}, "definitions": {"work_of_separation_J_per_m2": "The energy to part the interface into two relaxed slabs, with the film still strained.", "shortest_distance_across_A": "The shortest distance between an atom of the substrate and one of the film.", "contact_potential_eV": "The film's work function less the substrate's, on the bare faces that join."}, "search": ["the learned potential PET-MAD, with D3's dispersion, relaxed 32 placings of 4 pairs of endings, and has a work of separation of 4.07 J/m² for this one", "YCu₅ ends, before relaxing and in one cell of its face, in Cu, Cu₂ at 0.7 Å, Cu at 1.4 Å, YCu at 2.9 Å", "Ti₂AlC ends, before relaxing and in one cell of its face, in Ti, C at 1.1 Å, Ti at 2.3 Å"], "other_endings": ["in the same DFT with YCu₅ ending in YCu, Cu at 1.4 Å, Cu₂ at 2.2 Å, Cu at 2.9 Å, which ranks 0.63 J/m² behind: contact potential +1.43 eV and work of separation 3.00 J/m², with a bare work function of 3.39 eV for YCu₅ and Ti–Cu nearest across (its joined cell's furthest atom, of Cu, moved 0.27 Å)", "in the same DFT with Ti₂AlC ending in Al, Ti at 2.3 Å, which ranks 0.80 J/m² behind: contact potential −0.07 eV and work of separation 2.82 J/m², with a bare work function of 4.28 eV for Ti₂AlC and Al–Cu nearest across (its joined cell's furthest atom, of Al, moved 0.96 Å)"], "bonding": "shortest distance across 2.32 Å (Ti–Cu, the film's atom first); contacts within 1.17 times their covalent radii and 0.7 Å of both atoms' shortest: Ti–Cu 39.9 per nm² at 2.32–3.14 Å", "structure": {"cell_A": [[-8.02, 0.0, 0.0], [-4.01, -9.99, 0.0], [0.0, 0.0, 38.4]], "symbols": "Y Cu Cu Cu Cu Cu Y Cu Cu Cu Cu Cu Y Cu Cu Cu Cu Cu Y Cu Cu Cu Cu Cu Y Cu Cu Cu Cu Cu Y Cu Cu Cu Cu Cu Y Cu Cu Cu Cu Cu Y Cu Cu Cu Cu Cu Y Cu Cu Cu Cu Cu Y Cu Cu Cu Cu Cu Y Cu Cu Cu Cu Cu Y Cu Cu Cu Cu Cu Al Ti C Ti Al Ti C Ti Al Ti C Ti Al Ti C Ti Al Ti C Ti Al Ti C Ti Al Ti C Ti Al Ti C Ti Al Ti C Ti Al Ti C Ti Al Ti C Ti Al Ti C Ti Al Ti C Ti Al Ti C Ti Al Ti C Ti Al Ti C Ti Al Ti C Ti Al Ti C Ti Al Ti C Ti Al Ti C Ti", "substrate_atoms": 72, "positions_from_the_learned_potential_A": [[-8.02, -2.5, 7.01], [-6.02, -5.0, 6.99], [-8.02, -4.99, 8.38], [-6.02, -3.74, 9.08], [-6.02, -1.26, 9.08], [-8.02, -2.5, 9.8], [-8.02, -4.99, 11.23], [-6.02, -2.5, 11.23], [-8.02, -2.5, 12.65], [-6.02, -1.25, 13.37], [-6.02, -3.75, 13.37], [-8.01, -0.01, 14.11], [-8.03, -2.57, 15.44], [-6.02, -4.97, 15.58], [-8.03, -4.97, 17.4], [-6.02, -3.73, 17.78], [-6.08, -1.27, 17.7], [-8.16, -2.4, 18.09], [-4.01, -2.5, 7.01], [-2.01, -5.0, 6.99], [-4.01, -4.99, 8.38], [-2.01, -3.74, 9.08], [-2.01, -1.26, 9.08], [-4.01, -2.5, 9.8], [-4.01, -4.99, 11.23], [-2.01, -2.5, 11.23], [-4.01, -2.5, 12.65], [-2.01, -1.25, 13.37], [-2.01, -3.75, 13.37], [-8.04, -9.97, 14.09], [-4.05, -2.5, 15.48], [-10.0, -5.01, 15.6], [-3.97, -4.94, 17.27], [-2.07, -3.65, 17.67], [-2.04, -1.1, 17.6], [-4.0, -2.34, 18.16], [-8.02, -7.49, 7.01], [-2.01, -0.0, 6.99], [-8.02, -9.99, 8.38], [-6.02, -8.73, 9.08], [-6.02, -6.25, 9.08], [-8.02, -7.49, 9.8], [-8.02, -9.99, 11.23], [-6.02, -7.49, 11.23], [-8.02, -7.49, 12.65], [-6.02, -6.24, 13.37], [-6.02, -8.74, 13.37], [-8.02, -5.0, 14.06], [-8.05, -7.43, 15.48], [-2.02, -0.03, 15.44], [-8.05, -9.97, 17.07], [-6.04, -8.67, 17.37], [-5.84, -6.27, 17.67], [-7.88, -7.37, 18.16], [-4.01, -7.49, 7.01], [-6.02, -0.0, 6.99], [-4.01, -9.99, 8.38], [-10.03, -8.73, 9.08], [-10.03, -6.25, 9.08], [-4.01, -7.49, 9.8], [-4.01, -9.99, 11.23], [-10.03, -7.49, 11.23], [-4.01, -7.49, 12.65], [-10.03, -6.24, 13.37], [-10.03, -8.74, 13.37], [-4.01, -4.97, 14.09], [-3.95, -7.44, 15.44], [-10.01, -9.98, 15.54], [-8.02, -0.04, 16.97], [-9.94, -8.81, 17.79], [-10.08, -6.3, 17.81], [-4.0, -7.85, 18.1], [-8.18, -1.4, 31.41], [-7.11, -2.76, 29.17], [-6.43, -1.1, 28.01], [-8.17, -1.44, 26.86], [-7.09, -2.79, 24.61], [-8.17, -1.43, 22.33], [-6.42, -1.08, 21.18], [-7.03, -2.76, 20.13], [-2.57, -3.39, 31.41], [-9.51, -4.75, 29.17], [-8.84, -3.1, 28.01], [-2.55, -3.44, 26.86], [-9.5, -4.79, 24.61], [-2.55, -3.42, 22.35], [-8.82, -3.1, 21.2], [-9.49, -4.76, 20.04], [-5.37, -2.4, 31.41], [-4.3, -3.76, 29.17], [-3.63, -2.1, 28.01], [-5.36, -2.44, 26.86], [-4.29, -3.79, 24.61], [-5.34, -2.42, 22.35], [-3.63, -2.1, 21.17], [-4.31, -3.82, 20.08], [-10.18, -6.39, 31.41], [-9.11, -7.75, 29.17], [-8.44, -6.09, 28.01], [-10.17, -6.43, 26.86], [-9.1, -7.78, 24.61], [-10.17, -6.43, 22.38], [-8.45, -6.09, 21.21], [-9.19, -7.74, 20.11], [-4.97, -5.39, 31.41], [-3.9, -6.75, 29.17], [-3.23, -5.09, 28.01], [-4.96, -5.43, 26.86], [-3.89, -6.78, 24.61], [-4.96, -5.44, 22.38], [-3.2, -5.08, 21.23], [-3.9, -6.69, 20.13], [-7.78, -4.39, 31.41], [-6.71, -5.75, 29.17], [-6.03, -4.1, 28.01], [-7.77, -4.44, 26.86], [-6.69, -5.78, 24.61], [-7.77, -4.44, 22.36], [-6.02, -4.11, 21.25], [-6.72, -5.73, 20.07], [-4.57, -8.39, 31.41], [-11.52, -9.75, 29.17], [-10.84, -8.09, 28.01], [-4.56, -8.43, 26.86], [-11.5, -9.78, 24.61], [-4.58, -8.45, 22.33], [-10.89, -8.1, 21.22], [-11.52, -9.77, 19.98], [-7.38, -7.39, 31.41], [-6.3, -8.75, 29.17], [-5.63, -7.09, 28.01], [-7.37, -7.43, 26.86], [-6.29, -8.78, 24.61], [-7.37, -7.44, 22.35], [-5.65, -7.09, 21.19], [-6.31, -8.71, 20.01], [-2.97, -0.4, 31.41], [-1.89, -1.76, 29.17], [-1.22, -0.1, 28.01], [-2.96, -0.44, 26.86], [-1.88, -1.79, 24.61], [-2.96, -0.44, 22.31], [-1.23, -0.1, 21.13], [-1.9, -1.79, 20.05], [-9.78, -9.39, 31.41], [-4.7, -0.76, 29.17], [-8.04, -9.09, 28.01], [-9.77, -9.43, 26.86], [-4.69, -0.79, 24.61], [-9.78, -9.43, 22.34], [-8.04, -9.07, 21.17], [-4.7, -0.7, 20.02]], "relaxed_positions_A": [[-8.02, -2.5, 7.01], [-6.02, -5.0, 6.99], [-8.02, -4.99, 8.38], [-6.02, -3.74, 9.08], [-6.02, -1.26, 9.08], [-8.02, -2.5, 9.8], [-8.02, -4.99, 11.23], [-6.02, -2.5, 11.23], [-8.02, -2.5, 12.65], [-6.02, -1.25, 13.37], [-6.02, -3.75, 13.37], [-8.0, -0.02, 14.1], [-8.05, -2.58, 15.46], [-6.03, -4.97, 15.6], [-8.03, -4.98, 17.49], [-6.01, -3.74, 17.82], [-6.09, -1.27, 17.77], [-8.17, -2.43, 18.09], [-4.01, -2.5, 7.01], [-2.01, -5.0, 6.99], [-4.01, -4.99, 8.38], [-2.01, -3.74, 9.08], [-2.01, -1.26, 9.08], [-4.01, -2.5, 9.8], [-4.01, -4.99, 11.23], [-2.01, -2.5, 11.23], [-4.01, -2.5, 12.65], [-2.01, -1.25, 13.37], [-2.01, -3.75, 13.37], [-8.04, -9.98, 14.08], [-4.08, -2.5, 15.51], [-10.01, -5.01, 15.62], [-3.97, -4.97, 17.32], [-2.09, -3.66, 17.72], [-2.05, -1.12, 17.59], [-4.0, -2.32, 18.18], [-8.02, -7.49, 7.01], [-2.01, -0.0, 6.99], [-8.02, -9.99, 8.38], [-6.02, -8.73, 9.08], [-6.02, -6.25, 9.08], [-8.02, -7.49, 9.8], [-8.02, -9.99, 11.23], [-6.02, -7.49, 11.23], [-8.02, -7.49, 12.65], [-6.02, -6.24, 13.37], [-6.02, -8.74, 13.37], [-8.02, -5.01, 14.06], [-8.04, -7.44, 15.48], [-2.03, -0.03, 15.44], [-8.05, -9.94, 17.17], [-6.03, -8.69, 17.39], [-5.85, -6.28, 17.67], [-7.87, -7.4, 18.14], [-4.01, -7.49, 7.01], [-6.02, -0.0, 6.99], [-4.01, -9.99, 8.38], [-10.03, -8.73, 9.08], [-10.03, -6.25, 9.08], [-4.01, -7.49, 9.8], [-4.01, -9.99, 11.23], [-10.03, -7.49, 11.23], [-4.01, -7.49, 12.65], [-10.03, -6.24, 13.37], [-10.03, -8.74, 13.37], [-4.01, -4.98, 14.1], [-3.93, -7.46, 15.47], [-10.01, -10.0, 15.57], [-8.02, -0.06, 17.01], [-9.96, -8.81, 17.83], [-10.07, -6.32, 17.84], [-4.03, -7.83, 18.13], [-8.16, -1.4, 31.43], [-7.09, -2.76, 29.2], [-6.42, -1.1, 28.04], [-8.15, -1.44, 26.89], [-7.08, -2.79, 24.63], [-8.17, -1.41, 22.33], [-6.42, -1.06, 21.19], [-7.04, -2.74, 20.12], [-2.55, -3.4, 31.43], [-9.5, -4.76, 29.2], [-8.82, -3.1, 28.04], [-2.54, -3.44, 26.89], [-9.48, -4.79, 24.63], [-2.54, -3.4, 22.36], [-8.82, -3.08, 21.2], [-9.49, -4.74, 20.04], [-5.36, -2.4, 31.43], [-4.28, -3.76, 29.2], [-3.61, -2.1, 28.04], [-5.35, -2.44, 26.89], [-4.27, -3.79, 24.63], [-5.34, -2.4, 22.36], [-3.63, -2.08, 21.18], [-4.29, -3.8, 20.08], [-10.17, -6.4, 31.43], [-9.1, -7.76, 29.2], [-8.42, -6.1, 28.04], [-10.16, -6.44, 26.89], [-9.08, -7.79, 24.63], [-10.16, -6.41, 22.39], [-8.44, -6.07, 21.22], [-9.18, -7.72, 20.1], [-4.96, -5.4, 31.43], [-3.88, -6.76, 29.2], [-3.21, -5.1, 28.04], [-4.94, -5.44, 26.89], [-3.87, -6.79, 24.63], [-4.96, -5.42, 22.38], [-3.19, -5.07, 21.24], [-3.88, -6.67, 20.13], [-7.76, -4.4, 31.43], [-6.69, -5.76, 29.2], [-6.02, -4.1, 28.04], [-7.75, -4.44, 26.89], [-6.68, -5.79, 24.63], [-7.76, -4.42, 22.37], [-6.01, -4.09, 21.24], [-6.71, -5.72, 20.05], [-4.55, -8.39, 31.43], [-11.5, -9.75, 29.2], [-10.83, -8.1, 28.04], [-4.54, -8.44, 26.89], [-11.49, -9.79, 24.63], [-4.57, -8.43, 22.34], [-10.87, -8.08, 21.23], [-11.51, -9.75, 19.97], [-7.36, -7.4, 31.43], [-6.29, -8.76, 29.2], [-5.62, -7.1, 28.04], [-7.35, -7.44, 26.89], [-6.28, -8.79, 24.63], [-7.37, -7.41, 22.35], [-5.64, -7.07, 21.2], [-6.3, -8.69, 20.0], [-2.95, -0.4, 31.43], [-1.88, -1.76, 29.2], [-1.2, -0.11, 28.04], [-2.94, -0.44, 26.89], [-1.86, -1.79, 24.63], [-2.95, -0.42, 22.32], [-1.22, -0.08, 21.13], [-1.9, -1.78, 20.03], [-9.77, -9.39, 31.43], [-4.68, -0.76, 29.2], [-8.02, -9.1, 28.04], [-9.76, -9.44, 26.89], [-4.67, -0.79, 24.63], [-9.78, -9.42, 22.35], [-8.03, -9.05, 21.18], [-4.7, -0.69, 20.02]], "largest_force_eV_per_A": 0.015}, "run_times": ["structure search with the learned potential PET-MAD and D3 (152 atoms): 196 s on 16 vCPUs (AMD EPYC).", "r²SCAN+rVV10 relaxation of a slab in our DFT code, 7 runs (72 to 152 atoms): 59 to 516 s each on 16 vCPUs (Intel Xeon).", "r²SCAN+rVV10 single point of a slab in our DFT code, 7 runs (72 to 152 atoms): 87 to 840 s each on 16 vCPUs (Intel Xeon)."]}